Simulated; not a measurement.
{"formula": "Co2MnGa", "space_group": "Fm-3m", "property": "magnetocrystalline anisotropy and orbital moments", "method": {"name": "r²SCAN with spin–orbit coupling, by second variation with a local stand-in for r²SCAN's exchange–correlation kernel in the spins' response", "program": "dft", "known_error": "We haven't tested its orbital moments against measurements."}, "notes": ["Orbital moments are means over a site's atoms, within atomic spheres, in second variation, and positive where parallel to the atom's spin.", "The finest k-mesh has 729 points, with 39 empty bands and a smearing of 0.1 eV.", "The remaining notes are on the crystal's structure and ground state.", "r²SCAN can give a metal moments that are too large, or that the real one lacks, and can choose the wrong order."], "values": {"anisotropy_constant_MJ_per_m3": null, "spin_magnetisation_T": 1.13, "orbital_moments_μB": {"spins along a": {"Co": 0.014, "Mn": 0.013}}}, "measured": ["Measured: saturation moment per atom 1 μB (cubic Heusler).", "Measured: saturation moment per atom 1.02 μB.", "Measured: saturation moment per atom 1.01 μB (L21, spontaneous magnetisation at 4.2 or 5 K)."], "structure": {"cell": {"a": 5.677}, "sites": [["Co", "8c", 0.25, 0.25, 0.25], ["Mn", "4a", 0, 0, 0], ["Ga", "4b", 0.5, 0.5, 0.5]], "relaxed_in": "r²SCAN", "starting_structure": "a calculated one from the Materials Project"}, "ground_state": {"method": "r²SCAN", "program": "dft", "energy_above_hull_meV_per_atom": 0, "magnetic_order": "ferromagnetic"}, "notes_on_the_results": {"notes": ["Spin–orbit coupling is added to the collinear state by second variation. In r²SCAN the spin moments within atomic spheres are Co 0.91, Mn 2.96, Ga −0.08 μB.", "The crystal and its order are cubic, so to second order in the coupling no direction is favoured. The fourth-order constant that is left isn't calculated. In a metal it is usually some hundredths of a MJ/m³, but can be much more where an atom has a large orbital moment."]}, "run_times": {"this_property": ["r²SCAN single point with force-theorem magnetic anisotropy (4 atoms, 9×9×9 k-mesh, spin-polarised): 14 s on 4 vCPUs (Intel Xeon)."]}}